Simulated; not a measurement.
{"formula": "K2FeNp3O12", "space_group": "P-1", "property": "relaxed structure and formation energy", "method": {"name": "r²SCAN+U (U = 2.5 eV on Fe and 1 eV on Np)", "program": "dft", "known_error": "On 18 oxides and halides of Np and Pu in our tests, each left out of the fit of its elements' energies, it missed measured formation enthalpies by 0.04 eV per atom on average, but, partly against estimated enthalpies, it put some halides 0.05 to 0.27 too low."}, "notes": ["DFT took every step of the relaxation. No distortion of lower symmetry was looked for, except any that an order of spins or orbitals brings, so the crystal may be unstable against one.", "The values with spin–orbit coupling rest on a further run, with no atom moved and the spins started along c. All the others leave it out.", "The hull is built from a list of measured and predicted phases of these elements, in the same method. Most of those were relaxed by a learned potential and then loosely by DFT, which in a few left the potential's cell as it was.", "The energies of the metals with a U, and of O₂, F₂ and Cl₂, each have a shift that is fitted to measured formation enthalpies.", "A label such as Np1 counts that element's sites, in the structure's order.", "The formation energy is relative to bcc K, Fe's fitted energy, Np's fitted energy and O₂'s fitted energy.", "Our list of phases has no other structure of this formula, so none was compared.", "The moments on neptunium are the spins alone, without the orbital moment, which opposes the spin and is usually as large or larger. The real moments on neptunium, and their order, may be quite different, or they may vanish.", "Neptunium has no stable isotope, so this crystal is radioactive.", "The formation energy isn't corrected for spin–orbit coupling.", "In our tests on oxides, the gap in r²SCAN with a U missed measured ones by 0.5 eV on average, and was about as often too wide as too narrow.", "With spin–orbit coupling a gap in r²SCAN+U is usually too narrow, so it needn't be nearer the real one than the gap without.", "r²SCAN+U can choose the wrong magnetic order, or give one to a crystal that really has none.", "With a U, an order of the d orbitals can distort a crystal far more than it really does."], "caution": "Some of these results are doubtful; see the notes after them.", "structure": {"cell": {"a": 7.402, "b": 7.444, "c": 7.447, "alpha": 64.08, "beta": 63.79, "gamma": 64.19}, "sites": [["K", "2i", 0.4876, 0.6866, 0.6861], ["Fe", "1a", 0, 0, 0], ["Np", "1b", 0, 0, 0.5], ["Np", "1c", 0, 0.5, 0], ["Np", "1d", 0.5, 0, 0], ["O", "2i", 0.0585, 0.0532, 0.6966], ["O", "2i", 0.0682, 0.6904, 0.0497], ["O", "2i", 0.0753, 0.6548, 0.7038], ["O", "2i", 0.3039, 0.9481, 0.935], ["O", "2i", 0.3099, 0.9363, 0.3397], ["O", "2i", 0.3341, 0.3103, 0.9481]], "relaxed_in": "r²SCAN+U (U = 2.5 eV on Fe and 1 eV on Np)", "before_relaxation": {"source": "a calculated one from the Alexandria database", "space_group": "R-3m", "cell": {"a": 7.851, "c": 17.753}, "sites": [["K", "6c", 0, 0, 0.3714], ["Fe", "3a", 0, 0, 0], ["Np", "9d", 0.5, 0, 0.5], ["O", "18h", 0.1235, 0.8765, 0.9373], ["O", "18h", 0.1293, 0.8707, 0.1939]]}}, "values": {"formation_energy_eV_per_atom": -2.507, "energy_above_hull_meV_per_atom": 83, "band_gap_eV": 1.38, "gap_is_direct": false, "least_direct_gap_eV": 1.42, "density_g_per_cm3": 5.45, "volume_Å3_per_atom": 17.55, "magnetic_order": "ferromagnetic", "kind_of_order_is_decided_in_this_method": true, "net_moment_μB_per_formula_unit": 7.0, "band_gap_with_spin_orbit_eV": 0.99, "dimensions_of_bonding": 3, "is_polar": false, "nearest_neighbours_Å": {"Np–O": 1.91, "Fe–O": 1.97, "K–O": 2.77}, "neighbours": {"K": "8 O at 2.77 to 3.62 Å [2 more O at 3.93 to 3.94 Å]", "Fe": "6 O (2 at 1.97, 2 at 1.99 and 2 at 2.03 Å) [FeO₆ octahedron]", "Np1": "6 O (2 at 1.92, 2 at 2.01 and 2 at 2.30 Å) [NpO₆ octahedron, uneven bonds, angles 86 to 94°]", "Np2": "6 O (2 at 1.91, 2 at 1.94 and 2 at 2.20 Å) [NpO₆ octahedron, uneven bonds]", "Np3": "6 O (2 at 1.94, 2 at 2.04 and 2 at 2.23 Å) [NpO₆ octahedron, uneven bonds]", "O1 and O2": "1 Np at 1.91 to 1.92 Å, 1 Fe at 1.99 to 2.03 Å and 1 K at 3.09 to 3.16 Å", "O3": "2 Np at 1.94 and 2.30 Å (137° apart) and 1 K at 3.10 Å", "O4": "1 Np at 1.94 Å, 1 Fe at 1.97 Å and 1 K at 2.77 Å", "O5": "2 Np at 2.01 and 2.23 Å (135° apart) and 1 K at 2.92 Å", "O6": "2 Np at 2.04 and 2.20 Å (137° apart) and 2 K at 3.00 and 3.52 Å"}, "shortest_distances_of_other_pairs_Å": {"Fe–Np": 3.7, "K–Fe": 3.73, "K–Np": 3.81, "Np–Np": 3.92}, "lowest_mixture_of_other_formulas": [{"formula": "K2Np2O7", "space_group": "Imma", "share_of_atoms": 0.611, "formation_energy_eV_per_atom": -2.816, "structure_is_from": "Alexandria"}, {"formula": "NpO3", "space_group": "I4/mcm", "share_of_atoms": 0.222, "formation_energy_eV_per_atom": -2.846, "structure_is_by_analogy": true}, {"formula": "Fe2O3", "space_group": "R-3c", "share_of_atoms": 0.139, "formation_energy_eV_per_atom": -1.703, "structure_is_from": "the Materials Project"}, {"formula": "O2", "share_of_atoms": 0.028}], "energy_above_that_mixture_meV_per_atom": 83}, "notes_on_the_results": {"notes": ["The crystal's relaxation began in space group R-3m with 18 atoms in the primitive cell, and didn't keep that symmetry.", "Through its 6 O, Fe shares corners with 6 Np. Through its 6 O, each Np shares corners with 2 Fe and 4 Np (Np–O–Np 135 to 137°). That count leaves out K.", "Occupations of the d and f shells' natural orbitals, out of 1 for each spin, with U = 2.5 eV on Fe and 1 eV on Np: Fe, majority 0.99 × 3, 0.98 × 2 and minority 0.27, 0.24, 0.10, 0.09, 0.08; Np3, majority 1.00, 0.49, 0.37, 0.23, 0.17, 0.15, 0.11 and minority 0.34, 0.27, 0.18, 0.15, 0.12, 0.10, 0.00; Np1, majority 1.00, 0.51, 0.40, 0.21, 0.17, 0.15, 0.11 and minority 0.35, 0.30, 0.17, 0.14, 0.12, 0.10, 0.00; Np2, majority 0.51, 0.45, 0.25, 0.24, 0.23, 0.21, 0.00 and minority 0.45, 0.44, 0.25, 0.23, 0.21, 0.17, 0.00. These 5f orbitals are found without spin–orbit coupling, which would mix them, so the real states are combinations of them.", "The electrons with a U may settle in several states, and this is the lowest that a search found in this cell. The orbitals with a U have less symmetry than the starting structure, and the atoms were free to follow.", "The band gap runs from the top of the valence bands at Γ in the minority spin to the bottom of the conduction bands at the zone-boundary point k = (0, 0, 0.5) in the other. The least direct gap within one spin lies at Γ. Here k is in the reciprocal axes of the conventional cell."]}, "run_times": {"relaxation_and_ground_state": ["The learned potential PET-OMat, first guess at the structure, which DFT may not use (18 atoms): 12 s on 4 vCPUs (AMD EPYC).", "r²SCAN+U single point, 23 runs (18 atoms): from 47 s (3×3×3 k-mesh, light settings) to 3.2 min (36 k-points, spin-polarised) on 4 vCPUs (Intel Xeon), summing to 34 min.", "r²SCAN+U single point, 52 runs: from 10 s (18 atoms, 3×3×3 k-mesh, spin-polarised, light settings) to 5.4 min (72 atoms, 9 k-points, spin-polarised, light settings) on 16 vCPUs, summing to 53 min.", "r²SCAN+U search for the lowest filling of the orbitals, 6 runs (18 atoms, spin-polarised, light settings): from 57 s (12 k-points) to 12 min (2×2×2 k-mesh) on 4 vCPUs (Intel Xeon), summing to 47 min.", "r²SCAN+U relaxation, 5 runs (18 atoms, spin-polarised): from 51 s (3×3×3 k-mesh, 7 steps) to 6.7 min (36 k-points, 20 steps) on 16 vCPUs, summing to 16 min.", "r²SCAN+U single point with band energies, 3 runs (18 atoms, spin-polarised): from 44 s (3×3×3 k-mesh, bands at 18 k-points) to 2.5 min (144 k-points, bands at 155 k-points) on 16 vCPUs (Intel Xeon), summing to 4.6 min.", "r²SCAN+U+SOC single point with band energies, 2 runs (18 atoms, 3×3×3 k-mesh): 76 s (bands at 18 k-points) and 8.7 min (with a search for the band edges over many further k-points) on 16 vCPUs (AMD EPYC).", "Together these used 28 vCPU-hours."]}}